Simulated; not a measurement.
{"formula": "Ca2IrZn7", "space_group": "P-4m2", "property": "Mössbauer parameters", "of": {"nucleus": "193Ir"}, "method": {"name": "r²SCAN", "program": "dft", "known_error": "These runs use's own PAW data, which differ from the ground state's."}, "notes": ["Spin–orbit coupling is left out, which can move the gradients at and beside Ir. In our tests it moved some heavy elements' by next to nothing, and Bi's in Bi₂Se₃ by over half."], "values": {"sites": {"Ir": {"isomer_shift_mm_per_s": 0.18, "quadrupole_splitting_mm_per_s": -0.78, "Vzz_1e21_V_per_m2": -5.06, "asymmetry": 0, "Vzz_axis": "along c"}}}, "structure": {"cell": {"a": 4.019, "c": 11.141}, "sites": [["Ca", "2g", 0, 0.5, 0.247], ["Ir", "1a", 0, 0, 0], ["Zn", "1b", 0.5, 0.5, 0], ["Zn", "1c", 0.5, 0.5, 0.5], ["Zn", "1d", 0, 0, 0.5], ["Zn", "2g", 0, 0.5, 0.64], ["Zn", "2g", 0, 0.5, 0.8639]], "relaxed_in": "r²SCAN", "starting_structure": "a calculated one from the Alexandria database"}, "ground_state": {"method": "r²SCAN", "program": "dft", "energy_above_hull_meV_per_atom": 65, "magnetic_order": "none"}, "notes_on_the_results": {"notes": ["The parameters are for atoms at rest. Velocities are for the γ ray of 73 keV. The splitting has the sign of eQVzz, for the ground level's tabulated quadrupole moment Q of +751 mb (Stone, IAEA, INDC(NDS)-0833, 2021).", "By Löwdin's projections in the DFT code, Ir's d orbitals hold 8.55 electrons, and dxy + dx²−y² − (dxz + dyz)/2 − dz² is −0.06, with z along the axis of Vzz. These counts move charge from anions to cations, so they compare only between sites with like neighbours, and to about 0.03 electron. A positive imbalance makes Vzz more positive, but uneven p orbitals, which aren't counted, often outweigh it.", "The isomer shift is against Ir metal, from the density at the nucleus by a straight line that is fitted to the measured shifts of 7 sites. So few sites make the known error itself unsure, and five of them are complex ions, which we calculated in salts of our own choice."]}, "run_times": {"this_property": ["r²SCAN single point with electric field gradients (10 atoms, 2,250 k-points): 2.8 min on 4 vCPUs (Intel Xeon).", "r²SCAN single point with electric field gradients on a coarser k-mesh as a check (10 atoms, 968 k-points): 56 s on 4 vCPUs (Intel Xeon).", "r²SCAN single point (10 atoms, 486 k-points): 33 s on 4 vCPUs (AMD EPYC).", "Together these used 17 vCPU-minutes."]}}